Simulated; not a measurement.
{"formula": "C6H6ClN3", "space_group": "P2_1/c", "property": "electric field gradients and quadrupole couplings", "method": {"name": "r²SCAN+rVV10", "program": "dft", "known_error": "In our tests on 74 crystals, 83 quadrupole couplings of various elements lay typically 10% from the measured ones, and within 25% four times in five, though small ones can be far off."}, "notes": ["The gradients are for atoms at rest. Vzz is the tensor's principal value of largest size. A coupling is the size of eQVzz/h, for the isotope's tabulated quadrupole moment Q (Stone, IAEA, INDC(NDS)-0833, 2021). A site's number counts its element's sites in the structure's order.", "Our tests had no ²H, and no ¹⁴N in a molecule. Where water or a CH₃, NH₃ or NH₄ group turns, a measured coupling is an average, and can be far smaller.", "The remaining notes are on the crystal's structure and ground state.", "In a crystal of molecules, the gap in r²SCAN+rVV10 was typically 35 to 45% narrower than by G₀W₀ in our tests."], "caution": "Some of these results are doubtful; see the notes after them.", "values": {"sites": {"C1": {"Vzz_1e21_V_per_m2": 4.25, "asymmetry": 0.39}, "C2": {"Vzz_1e21_V_per_m2": -3.46, "asymmetry": 0.9}, "C3": {"Vzz_1e21_V_per_m2": 2.05, "asymmetry": 0.75}, "C4": {"Vzz_1e21_V_per_m2": -1.28, "asymmetry": 0.66}, "C5": {"Vzz_1e21_V_per_m2": -2.85, "asymmetry": 0.84}, "C6": {"Vzz_1e21_V_per_m2": -3.62, "asymmetry": 0.04}, "H1": {"Vzz_1e21_V_per_m2": 2.69, "asymmetry": 0.08, "isotope": "2H", "quadrupole_coupling_size_MHz": 0.186, "highest_NQR_line_MHz": 0.143}, "H2": {"Vzz_1e21_V_per_m2": 2.39, "asymmetry": 0.23, "isotope": "2H", "quadrupole_coupling_size_MHz": 0.165, "highest_NQR_line_MHz": 0.133}, "H3": {"Vzz_1e21_V_per_m2": 2.72, "asymmetry": 0.09, "isotope": "2H", "quadrupole_coupling_size_MHz": 0.188, "highest_NQR_line_MHz": 0.145}, "H4": {"Vzz_1e21_V_per_m2": 2.85, "asymmetry": 0.09, "isotope": "2H", "quadrupole_coupling_size_MHz": 0.197, "highest_NQR_line_MHz": 0.152}, "H5": {"Vzz_1e21_V_per_m2": 3.38, "asymmetry": 0.16, "isotope": "2H", "quadrupole_coupling_size_MHz": 0.233, "highest_NQR_line_MHz": 0.184}, "H6": {"Vzz_1e21_V_per_m2": 2.96, "asymmetry": 0.18, "isotope": "2H", "quadrupole_coupling_size_MHz": 0.204, "highest_NQR_line_MHz": 0.162}, "N1": {"Vzz_1e21_V_per_m2": 3.63, "asymmetry": 0.91, "isotope": "14N", "quadrupole_coupling_size_MHz": 1.79, "highest_NQR_line_MHz": 1.75}, "N2": {"Vzz_1e21_V_per_m2": -6.27, "asymmetry": 0.47, "isotope": "14N", "quadrupole_coupling_size_MHz": 3.1, "highest_NQR_line_MHz": 2.69}, "N3": {"Vzz_1e21_V_per_m2": -7.62, "asymmetry": 0.23, "isotope": "14N", "quadrupole_coupling_size_MHz": 3.77, "highest_NQR_line_MHz": 3.04}, "Cl": {"Vzz_1e21_V_per_m2": -2.95, "asymmetry": 0.31, "Vzz_axis": "at 90° to the line to its nearest atom, an H", "isotope": "35Cl", "quadrupole_coupling_size_MHz": 5.83, "highest_NQR_line_MHz": 2.96}}}, "structure": {"cell": {"a": 3.891, "b": 11.71, "c": 14.81, "beta": 95.76}, "sites": [["C", "4e", 0.0659, 0.1891, 0.0175], ["C", "4e", 0.0937, 0.1415, 0.6105], ["C", "4e", 0.0849, 0.6313, 0.4169], ["C", "4e", 0.1563, 0.1941, 0.5306], ["C", "4e", 0.1531, 0.6885, 0.3364], ["C", "4e", 0.2969, 0.1315, 0.4614], ["H", "4e", 0.1157, 0.1483, 0.9545], ["H", "4e", 0.1184, 0.6581, 0.7681], ["H", "4e", 0.16, 0.0536, 0.6262], ["H", "4e", 0.1595, 0.5426, 0.424], ["H", "4e", 0.3648, 0.6858, 0.2164], ["H", "4e", 0.3946, 0.5575, 0.2794], ["N", "4e", 0.0557, 0.7001, 0.8264], ["N", "4e", 0.3066, 0.6397, 0.2708], ["N", "4e", 0.4052, 0.0805, 0.4035], ["Cl", "4e", 0.4365, 0.6106, 0.6707]], "relaxed_in": "r²SCAN+rVV10", "starting_structure": "a measured one from the Crystallography Open Database"}, "ground_state": {"method": "r²SCAN+rVV10", "program": "dft", "energy_above_hull_meV_per_atom": 217, "magnetic_order": "none"}, "notes_on_the_results": {"notes": ["By Löwdin's projections, Cl's p orbital along the axis of Vzz holds 1.95 electrons, and the two across it 1.88 each on average. These counts move charge from anions to cations, so they compare only between sites with like neighbours, and to about 0.03 electron. In our tests an imbalance of under 0.2 electron followed the gradient poorly.", "Where the asymmetry is near 1, Vzz's sign and axis say little.", "The remaining notes are on the crystal's structure and ground state.", "Its volume ends 6% smaller than in the measured structure from which it began. The calculation leaves out thermal and zero-point expansion."]}, "run_times": {"this_property": ["r²SCAN+rVV10 single point with electric field gradients (64 atoms, 64 k-points): 16 s on 16 vCPUs (AMD EPYC).", "r²SCAN+rVV10 single point (64 atoms, 64 k-points): 34 s on 16 vCPUs (AMD EPYC).", "Together these used 13 vCPU-minutes."]}}